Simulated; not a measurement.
{"formula": "Sr3Ca3Au4", "space_group": "Amm2", "property": "orbital make-up of the electronic states", "method": {"name": "r²SCAN, with Löwdin's projections of the states", "program": "our DFT code", "known_error": "In our tests on 61 crystals, our DFT code and VASP agreed within 0.05 eV on a centre and 1 point on a share nine times in ten, but another choice of orbitals often changes a share by 10 to 60% of itself, and typically moves a centre by 0.1 eV, or by 0.3 for an early metal's d and 0.7 for a metal's p."}, "notes": ["Our DFT code projects the states on free atoms' orbitals, made orthogonal by Löwdin's method, and our own script averages over energy, so counts and shares are approximate.", "A shell's centre is the mean energy of the middle 80% of its filled states, over all its element's atoms, and its marks are the means around their 10% and 90% points. Its count includes its share of the bonds, so a formally empty shell has one too.", "Energies are from the Fermi level, and states are counted down to −12 eV. A shell may have gaps between its marks, so its centre is a mean and needn't be a level. Weight in a distant band can pull a mark far out, and the centre too.", "Densities of states are of both spins, and are converged to about 5%, except beside narrow peaks and in dips. Those at the Fermi level are averaged over about 0.1 eV, so beside a steep edge they take in its tail.", "The empty d shells of Sr and Ca are projected on for the shares, and not for the counts.", "The d shells of Sr and Ca are wide enough to take in part of the neighbours' states, so their weight at the Fermi level can be too high.", "These states are calculated without spin–orbit coupling, which would split Au 5d."], "caution": "Some of these results are doubtful; see the notes after them.", "values": {"filled_shells": {"Au 5d": {"electrons_per_atom": 9.9, "centre_eV": -4.73, "lower_mark_eV": -5.1, "upper_mark_eV": -4.2}}, "states_at_the_fermi_level_per_eV_per_atom": 0.7, "mean_states_per_eV_per_atom_in_ranges_from_the_fermi_level": {"−1.5 to 0 eV": 0.43, "−0.3 to 0 eV": 0.53, "0 to 0.3 eV": 0.65, "0 to 1.5 eV": 0.96}, "shares_at_the_fermi_level_percent": {"Sr 4d": 30, "Ca 3d": 27, "Au 5d": 3, "the rest": 40}, "states_at_the_fermi_level_per_eV_per_atom_of_its_element": {"Sr 4d": 0.69, "Ca 3d": 0.63, "Au 5d": 0.045}}, "structure": {"cell": {"a": 4.45, "b": 11.527, "c": 11.587}, "sites": [["Sr", "2a", 0, 0, 0], ["Sr", "4d", 0, 0.1635, 0.3409], ["Ca", "2a", 0, 0, 0.6755], ["Ca", "4e", 0.5, 0.2467, 0.5915], ["Au", "2b", 0.5, 0, 0.2054], ["Au", "2b", 0.5, 0, 0.4827], ["Au", "4e", 0.5, 0.1292, 0.835]], "relaxed_in": "r²SCAN", "starting_structure": "a calculated one from the Alexandria database"}, "ground_state": {"method": "r²SCAN", "program": "our DFT code", "energy_above_hull_meV_per_atom": 23, "magnetic_order": "none"}, "notes_on_the_results": {"notes": ["Within 1.5 eV of the Fermi level the density of states, per eV and atom and averaged over about 0.1 eV, is highest (1.48) at +0.95 eV. It stays above half of that from +0.53 to +1.48 eV. Within 1.5 eV of the Fermi level it is lowest (0.17) at −0.85 eV.", "The rest of the states lies in shells that aren't named, such as most elements' outer s, or in no orbital, as between the atoms. At the Fermi level it is so large that the named shells are a poor description. Most metals' empty p shells aren't projected on, so their neighbours' counts and shares take in part of that weight."]}, "run_times": {"this_property": ["Our DFT code, r²SCAN single point with density of states, 2 runs (10 atoms, 200 k-points, 960-point k-mesh for the density of states): 52 to 58 s each on 16 vCPUs (AMD EPYC).", "Of these, the runs added for the analysis of the shells (methods run: r²SCAN) used 14 vCPU-minutes.", "Of these, the runs added for the analysis of the Fermi level (methods run: r²SCAN) used 15 vCPU-minutes.", "A calculation may also rest on runs that weren't added for it."]}}